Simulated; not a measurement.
{"formula": "Fe6CoGe", "space_group": "P4/mmm", "property": "electric field gradients and quadrupole couplings", "method": {"name": "r²SCAN", "program": "dft", "known_error": "In our tests on 74 crystals, none a known magnet or with a U, 83 quadrupole couplings lay typically 10% from the measured ones, but small ones can be far off, and in four salts with nearly degenerate d orbitals Fe's Mössbauer splittings were mostly 1.6 to 3 times too large."}, "notes": ["The gradients are for atoms at rest. Vzz is the tensor's principal value of largest size. A coupling is the size of eQVzz/h, for the isotope's tabulated quadrupole moment Q (Stone, IAEA, INDC(NDS)-0833, 2021). A site's number counts its element's sites in the structure's order.", "The gradients are those of the magnetic state, whose order, uneven filling of the orbitals or slight distortion can give a site a gradient or an asymmetry that the structure's symmetry forbids. Where it makes a site's atoms differ, the largest is given. An NQR line leaves out the hyperfine field of that order, which would split it.", "The remaining notes are on the crystal's structure and ground state.", "r²SCAN puts the magnetic metals Cr, Fe and Co too low in energy beside many of their compounds, so one that has been made can seem unstable, most of all where that element is among its competing phases.", "r²SCAN can give a metal moments that are too large, or that the real one lacks, and can choose the wrong order."], "caution": "Some of these results are doubtful; see the notes after them.", "values": {"sites": {"Fe1": {"Vzz_1e21_V_per_m2": -3.57, "asymmetry": 0.0}, "Fe2": {"Vzz_1e21_V_per_m2": 4.1, "asymmetry": 0.0}, "Fe3": {"Vzz_1e21_V_per_m2": -1.6, "asymmetry": 0.16}, "Co": {"Vzz_1e21_V_per_m2": -0.98, "asymmetry": 0.0, "Vzz_axis": "along c", "isotope": "59Co", "quadrupole_coupling_size_MHz": 9.92, "highest_NQR_line_MHz": 2.13}, "Ge": {"Vzz_1e21_V_per_m2": 0.68, "asymmetry": 0.0, "isotope": "73Ge", "quadrupole_coupling_size_MHz": 3.24, "highest_NQR_line_MHz": 0.54}}}, "structure": {"cell": {"a": 4.065, "c": 5.759}, "sites": [["Fe", "1a", 0, 0, 0], ["Fe", "1d", 0.5, 0.5, 0.5], ["Fe", "4i", 0, 0.5, 0.2599], ["Co", "1b", 0, 0, 0.5], ["Ge", "1c", 0.5, 0.5, 0]], "relaxed_in": "r²SCAN", "starting_structure": "a calculated one from the Open Quantum Materials Database"}, "ground_state": {"method": "r²SCAN", "program": "dft", "energy_above_hull_meV_per_atom": 31, "magnetic_order": "ferromagnetic"}, "notes_on_the_results": {"notes": ["By Löwdin's projections, Co's d orbitals hold 7.73 electrons, and dxy + dx²−y² − (dxz + dyz)/2 − dz² is −0.04, with z along the axis of Vzz. These counts move charge from anions to cations, so they compare only between sites with like neighbours, and to about 0.03 electron. A positive imbalance makes Vzz more positive, but uneven p orbitals, which aren't counted, often outweigh it.", "At Fe1, Fe2, Fe3 and Ge, a coarser mesh of k-points may change the gradient by up to a quarter, or by 0.04 × 10²¹ V/m² where it is small."]}, "run_times": {"this_property": ["r²SCAN single point with electric field gradients, 2 runs (8 atoms, spin-polarised): 31 s (1,936 k-points) and 1.9 min (3,920 k-points) on 16 vCPUs.", "r²SCAN single point (8 atoms, 864 k-points, spin-polarised): 82 s on 4 vCPUs (AMD EPYC).", "Together these used 44 vCPU-minutes."]}}